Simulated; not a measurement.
{"formula": "Mg30ZnTiO32", "space_group": "P4/mmm", "property": "band gap", "method": {"name": "HSE06, without phonons or spin–orbit coupling", "program": "dft", "known_error": "In our tests on seven magnetic oxides of Ti or V, HSE06's gap was 0.9 to 2.2 eV wider than the measured one."}, "notes": ["Whether the gap is direct is left open, since the calculated cell is nearly 32 copies of a smaller one, whose bands it folds together.", "HSE06 can hold up moments and open a false gap in a compound that is really a metal, as many with one d electron or a mixed valence are.", "The remaining notes are on the crystal's structure and ground state.", "r²SCAN+U can choose the wrong magnetic order, or give one to a crystal that really has none."], "caution": "The crystal's structure or ground state is in some doubt; see the notes after the results.", "values": {"band_gap_eV": 1.83, "gap_type": null, "least_direct_gap_eV": null, "sizes_of_the_largest_moments_within_atomic_spheres_μB": {"Ti": 1.33}}, "structure": {"cell": {"a": 8.432, "c": 8.435}, "sites": [["Mg", "1a", 0, 0, 0], ["Mg", "1c", 0.5, 0.5, 0], ["Mg", "2e", 0, 0.5, 0.5], ["Mg", "2f", 0, 0.5, 0], ["Mg", "4j", 0.2499, 0.2499, 0], ["Mg", "4k", 0.2487, 0.2487, 0.5], ["Mg", "8s", 0.2498, 0, 0.2499], ["Mg", "8t", 0.2488, 0.5, 0.2489], ["Zn", "1b", 0, 0, 0.5], ["Ti", "1d", 0.5, 0.5, 0.5], ["O", "2g", 0, 0, 0.2468], ["O", "2h", 0.5, 0.5, 0.2427], ["O", "4i", 0, 0.5, 0.2489], ["O", "4l", 0.2499, 0, 0], ["O", "4m", 0.2519, 0, 0.5], ["O", "4n", 0.2491, 0.5, 0], ["O", "4o", 0.2432, 0.5, 0.5], ["O", "8r", 0.2499, 0.2499, 0.2503]], "relaxed_in": "r²SCAN+U (U = 1.4 eV on Ti)", "starting_structure": "a calculated one from the Materials Project"}, "ground_state": {"method": "r²SCAN+U", "program": "dft", "energy_above_hull_meV_per_atom": 39, "band_gap_eV": 1.46, "magnetic_order": "ferromagnetic", "kind_of_order_is_decided_in_this_method": false}, "notes_on_the_results": {"notes": ["The remaining notes are on the crystal's structure and ground state.", "The magnetic order is undecided, since the lowest states are too close to rank with confidence. The spins lie 8.4 Å or more apart and hardly couple, so they would be paramagnetic at all but the lowest temperatures."]}, "run_times": {"this_property": ["HSE06 single point with band energies, 2 runs (64 atoms, 12 k-points, bands at 3 k-points, spin-polarised): 90 s to 5.3 min each on 32 vCPUs.", "PBEsol+U single point, 2 runs (64 atoms, 4 k-points, spin-polarised): 22 to 50 s each on 4 vCPUs (Intel Xeon).", "PBEsol+U search for the lowest filling of the orbitals (64 atoms, 4 k-points, spin-polarised, light settings): 2.3 min on 16 vCPUs (Intel Xeon).", "Together these used 4.3 vCPU-hours."]}}